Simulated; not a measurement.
{"formula": "Pt3Cd", "space_group": "Cmmm", "property": "phonon spectrum", "method": {"name": "harmonic phonons by finite displacements in r²SCAN", "program": "The DFT code for the forces and phonopy 4.13 for the interpolation, with our own scripts for the force constants and sums", "known_error": "In our tests on crystals that r²SCAN makes metals without moments, the entropy at 298 K was typically 2% from the measured one and at worst 13% too low (13 crystals), the highest optical frequency at Γ, without any longitudinal shift, typically 4% and at worst 14% (14), and the zone's boundary wasn't tested."}, "notes": ["The force constants are from frozen waves at 8 distinct wavevectors, on a superlattice that is at least 11 Å across.", "The electrons are smeared by 0.15 eV, which weakens any anomaly that comes from the Fermi surface.", "The sums over the modes are given whether or not the crystal survives to each temperature, and leave out anharmonicity, thermal expansion and the electrons' part.", "The k-points can move a metal's low modes far: in our tests a denser mesh raised one by half in one metal, and made a large imaginary one real in another.", "An instability that the Fermi surface causes between the calculated wavevectors could be missed, as could a weak one to a uniform strain.", "The Debye temperature is that of a Debye spectrum with the same mean frequency, and can lie far from the usual one, which rests on the sound waves.", "The dispersion's lines are in the reciprocal axes of the conventional cell, and run from Γ up to the wave that doubles the primitive cell. A point with * is interpolated, which is least sure for the lowest branches, and can make a real mode imaginary.", "Wavevectors q are in the reciprocal axes of the conventional cell. After ≡ comes the shortest equivalent one.", "The values leave out spin–orbit coupling."], "caution": "The crystal's structure or ground state is in some doubt; see the notes after the results.", "values": {"has_imaginary_modes": false, "highest_frequency_cm-1": 212, "optical_frequencies_at_gamma_cm-1": [73, 75, 88, 92, 122, 128, 166, 189, 198], "frequencies_at_zone_boundary_cm-1": {"q = (1/2, 1/2, 0)": [45, 49, 55, 64, 102, 106, 115, 117, 120, 157, 158, 185], "q = (1, 0, 0) ≡ (0, 1, 0)": [73, 77, 78, 88, 89, 103, 104, 116, 125, 143, 165, 169], "q = (1, 0, 1/2)": [78, 83, 87, 89, 107, 114, 115, 124, 161, 185, 189, 212], "q = (0, 0, 1/2)": [83, 85, 102, 111, 112, 128, 138, 139, 143, 146, 151, 196], "q = (1/2, 1/2, 1/2)": [88, 93, 100, 104, 108, 113, 120, 140, 148, 158, 176, 203]}, "dispersion_cm-1": {"(ζ, 0, 0)": {"ζ = 0": [0, 0, 0, 73, 75, 88, 92, 122, 128, 166, 189, 198], "ζ = 1/4*": [22, 29, 51, 76, 76, 89, 89, 125, 127, 161, 184, 193], "ζ = 1/2*": [45, 56, 76, 77, 82, 90, 100, 118, 137, 149, 170, 181], "ζ = 3/4*": [67, 73, 78, 83, 85, 90, 109, 130, 133, 134, 166, 169], "ζ = 1": [73, 77, 78, 88, 89, 103, 104, 116, 125, 143, 165, 169]}, "(0, ζ, 0)": {"ζ = 0": [0, 0, 0, 73, 75, 88, 92, 122, 128, 166, 189, 198], "ζ = 1/4*": [21, 21, 39, 77, 81, 88, 91, 119, 125, 163, 187, 196], "ζ = 1/2*": [42, 42, 74, 88, 88, 90, 98, 112, 118, 156, 180, 188], "ζ = 3/4*": [61, 61, 86, 89, 97, 101, 101, 109, 119, 145, 172, 175], "ζ = 1": [73, 77, 78, 88, 89, 103, 104, 116, 125, 143, 165, 169]}, "(0, 0, ζ)": {"ζ = 0": [0, 0, 0, 73, 75, 88, 92, 122, 128, 166, 189, 198], "ζ = 1/8*": [23, 30, 56, 76, 81, 97, 99, 119, 135, 161, 185, 194], "ζ = 1/4*": [46, 58, 86, 95, 99, 111, 114, 116, 148, 160, 173, 181], "ζ = 3/8*": [67, 84, 95, 106, 114, 121, 132, 132, 134, 159, 163, 186], "ζ = 1/2": [83, 85, 102, 111, 112, 128, 138, 139, 143, 146, 151, 196]}}, "density_of_states": {"bin_width_cm-1": 20, "percent_of_modes": [0, 2, 4, 11, 22, 19, 11, 11, 13, 6, 1]}, "mean_frequency_cm-1": 117, "mean_frequency_by_element_cm-1": {"Pt": 109, "Cd": 144}, "debye_temperature_of_the_mean_frequency_K": 225, "widest_gap_cm-1": 0, "zero_point_energy_meV_per_atom": 21.8, "vibrational_free_energy_meV_per_atom": {"50 K": 21, "100 K": 15, "200 K": -10, "298 K": -48, "600 K": -206, "1000 K": -477}, "vibrational_entropy_J_per_K_mol_atoms": {"50 K": 5.7, "100 K": 16.5, "200 K": 31.6, "298 K": 41.2, "600 K": 58.3, "1000 K": 71.0}, "isochoric_heat_capacity_J_per_K_mol_atoms": {"50 K": 11.1, "100 K": 19.5, "200 K": 23.4, "298 K": 24.2, "600 K": 24.8, "1000 K": 24.9}, "isochoric_specific_heat_at_298_K_J_per_g_K": 0.139, "mean_on_site_force_constant_N_per_m": {"Pt": 151, "Cd": 148}, "rms_displacement_along_one_axis_at_298_K_Å": {"Pt": 0.073, "Cd": 0.074}, "rms_displacement_along_one_axis_at_0_K_Å": {"Pt": 0.03, "Cd": 0.035}, "rms_displacement_by_axis_at_298_K_Å": {"Pt": {"a": 0.073, "b": 0.072, "c": 0.073}, "Cd": {"a": 0.078, "b": 0.075, "c": 0.07}}}, "structure": {"cell": {"a": 5.767, "b": 7.823, "c": 2.838}, "sites": [["Pt", "2a", 0, 0, 0], ["Pt", "4f", 0.25, 0.25, 0.5], ["Cd", "2b", 0.5, 0, 0]], "relaxed_in": "r²SCAN", "starting_structure": "a calculated one from the Materials Project"}, "ground_state": {"method": "r²SCAN", "program": "dft", "energy_above_hull_meV_per_atom": 0, "magnetic_order": "none"}, "notes_on_the_results": {"notes": ["The zone's boundary is listed only where a wave doubles the cell. The softest mode there has 100% of its kinetic energy on Pt. Pt moves furthest.", "The spectrum has no gap wider than 6 cm⁻¹.", "The remaining notes are on the crystal's structure and ground state.", "Only estimates put some other structures of this formula higher, so one may still be lower. They rest partly on a stored DFT result in the DFT code's r²SCAN, and partly on a structure that a learned potential relaxed, and DFT didn't."]}, "run_times": {"this_property": ["r²SCAN single point (4 atoms, 2,000 k-points): 25 s on 4 vCPUs (Intel Xeon).", "r²SCAN single point, 32 runs: from 18 s (4 atoms, 2,000 k-points) to 2.9 min (16 atoms, 500 k-points) on 16 vCPUs, summing to 30 min.", "phonopy, phonon spectrum and thermal properties from given force constants (4 atoms): 1 s on 4 vCPUs (AMD EPYC).", "phonopy, phonon density of states from given force constants (4 atoms): 1 s on 4 vCPUs (AMD EPYC).", "phonopy, phonon dispersion from given force constants (4 atoms): 2 s on 4 vCPUs (AMD EPYC).", "Together these used 8.1 vCPU-hours."]}}